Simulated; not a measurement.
{"formula": "MnCoIrGa", "space_group": "F-43m", "property": "Mössbauer parameters", "of": {"nucleus": "193Ir"}, "method": {"name": "r²SCAN", "program": "dft", "known_error": "These runs use the DFT code's usual PAW data, as the ground state did."}, "notes": ["The hyperfine field rests on the calculated magnetic order, leaves out its orbital and dipolar parts, which can be as large, and isn't given as a value. It has hardly been tested at this nucleus, and may be several times off.", "Spin–orbit coupling is left out, which can move the gradients at and beside Ir. In our tests it moved some heavy elements' by next to nothing, and Bi's in Bi₂Se₃ by over half.", "The gradients are those of the magnetic state, whose order, uneven filling of the orbitals or slight distortion can give a site a gradient or an asymmetry that the structure's symmetry forbids.", "The line was fitted to shifts from −2.26 to +0.26 mm/s, so one outside that range may be further off.", "The remaining notes are on the crystal's structure and ground state.", "r²SCAN can give a metal moments that are too large, or that the real one lacks, and can choose the wrong order."], "caution": "The crystal's structure or ground state is in some doubt; see the notes after the results.", "structure": {"cell": {"a": 5.945}, "sites": [["Mn", "4a", 0, 0, 0], ["Co", "4c", 0.25, 0.25, 0.25], ["Ir", "4d", 0.75, 0.75, 0.75], ["Ga", "4b", 0.5, 0.5, 0.5]], "relaxed_in": "r²SCAN", "starting_structure": "a calculated one from the Open Quantum Materials Database"}, "values": {"sites": {"Ir": {"isomer_shift_mm_per_s": 0.31, "quadrupole_splitting_mm_per_s": 0.66, "Vzz_1e21_V_per_m2": 4.27, "asymmetry": 0, "Vzz_axis": "along ⟨111⟩ (along its bonds to Ga and Mn)", "contact_hyperfine_field_T": null}}}, "ground_state": {"method": "r²SCAN", "program": "dft", "energy_above_hull_meV_per_atom": 0, "magnetic_order": "antiferromagnetic"}, "notes_on_the_results": {"notes": ["The parameters are for atoms at rest. Velocities are for the γ ray of 73 keV. The splitting has the sign of eQVzz, for the ground level's tabulated quadrupole moment Q of +751 mb (Stone, IAEA, INDC(NDS)-0833, 2021).", "At Ir the calculation gives a contact hyperfine field of size 35.4 T.", "By Löwdin's projections in the DFT code, Ir's d orbitals hold 8.17 electrons, and dxy + dx²−y² − (dxz + dyz)/2 − dz² is +0.07, with z along the axis of Vzz. These counts move charge from anions to cations, so they compare only between sites with like neighbours, and to about 0.03 electron. A positive imbalance makes Vzz more positive, but uneven p orbitals, which aren't counted, often outweigh it.", "The isomer shift is against Ir metal, from the density at the nucleus by a straight line that is fitted to the measured shifts of 7 sites. So few sites make the known error itself unsure, and five of them are complex ions, which we calculated in salts of our own choice.", "The structure's symmetry would allow no gradient at Ir, but the magnetic order, or a distortion too slight to be shown, breaks that symmetry.", "The remaining notes are on the crystal's structure and ground state.", "In its magnetic order, a distortion strains the crystal by up to 0.5% and shifts atoms by up to 0.03 Å, which is averaged out in the structure that is given."]}, "run_times": {"this_property": ["r²SCAN single point with electric field gradients (8 atoms, 4,000 k-points, spin-polarised): 56 s on 16 vCPUs (Intel Xeon).", "r²SCAN single point with electric field gradients on a coarser k-mesh as a check (8 atoms, 2,025 k-points, spin-polarised): 3.6 min on 4 vCPUs (Intel Xeon).", "r²SCAN single point (8 atoms, 864 k-points, spin-polarised): 2.3 min on 4 vCPUs (AMD EPYC).", "Together these used 39 vCPU-minutes."]}}